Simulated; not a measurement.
{"formula": "YbPd2Ge2", "space_group": "I4/mmm", "property": "surface energy and work function", "of": {"face": "(0 0 1)", "terminations": ["Yb, with Ge at 1.23 Å beneath it as cut", "Ge, with 2 Pd at 1.32 Å beneath it as cut"]}, "method": {"name": "r²SCAN on a slab", "program": "dft", "known_error": "In our r²SCAN tests, work functions were 0.2 eV too low on average and up to 0.7 (37 faces of 16 crystals), and five elements' mean surface energies within 21% of measurement; compounds' are untested."}, "notes": ["The surface stress is rough: in our test on one face of a metal, it went from 0.8 to 1.9 N/m with the mesh and the thickness.", "The cut breaks 22.2 Yb–Ge (3.24 Å), 22.2 Yb–Pd (3.31 Å) and 5.6 Ge–Ge (2.45 Å) bonds per nm², for the two new faces together.", "The slab's two sides differ, so its energy and stress are their means, and any pair of numbers is in the order of the terminations.", "The slab is bare and stoichiometric. A learned potential (PET-OMat) chose its cut and starting positions, from which r²SCAN relaxed it, with its middle held. A reconstruction may have been missed, and no other thickness was tried.", "The values leave out spin–orbit coupling.", "The remaining notes are on the crystal's structure and ground state.", "r²SCAN binds trivalent Yb too weakly, by about 0.6 eV for each Yb atom beyond its usual error, and divalent YbCl₂ by 0.4, in our tests against measurement. It also puts Yb's filled 4f levels too high, which narrows the gap of a compound of divalent Yb or closes it."], "caution": "The crystal's structure or ground state is in some doubt; see the notes after the results.", "values": {"mean_surface_energy_J_per_m2": 1.21, "work_function_eV": [2.65, 4.46], "mean_tensile_surface_stress_averaged_over_directions_N_per_m": 0.3, "outer_atoms_move_out_from_slab_middle_A": [{"Yb": -0.38}, {"Ge": -0.1}]}, "structure": {"cell": {"a": 4.245, "c": 10.173}, "sites": [["Yb", "2a", 0, 0, 0], ["Pd", "4d", 0, 0.5, 0.25], ["Ge", "4e", 0, 0, 0.3796]], "relaxed_in": "r²SCAN", "starting_structure": "a calculated one from the Materials Project", "slab": {"atoms": 15, "thickness_A": 15.3, "surface_cell": {"a": 4.24, "b": 4.24, "gamma": 90.0}}}, "ground_state": {"method": "r²SCAN", "program": "dft", "energy_above_hull_meV_per_atom": 0, "magnetic_order": "none"}, "notes_on_the_results": {"notes": ["Another cut of this face gives 1.25 J/m².", "The remaining notes are on the crystal's structure and ground state.", "Spin–orbit coupling takes the ground state's density of states at the Fermi level from 0.83 to 1.36 per eV per atom. So large a change may come from a sharp peak, and is then unreliable."]}, "run_times": {"this_property": ["The learned potential PET-OMat, first guess at the structure, which DFT may not use (5 atoms): 9 s on 4 vCPUs (AMD EPYC).", "The learned potential PET-OMat, screening and relaxations of candidate slabs, 3 runs (at most 112 atoms): from 38 s (1 face) to 3.4 min (13 faces) on 16 vCPUs (AMD EPYC), summing to 4.8 min.", "r²SCAN relaxation in a fixed cell, 5 runs (cell with vacuum, 5 steps): from 20 s (15 atoms, 81 k-points) to 88 s (40 atoms, 36 k-points) on 16 vCPUs (AMD EPYC), summing to 4.8 min.", "r²SCAN single point, 6 runs: from 21 s (10 atoms, 1,053 k-points) to 94 s (30 atoms, 91 k-points, cell with vacuum) on 16 vCPUs (AMD EPYC), summing to 5.2 min.", "r²SCAN single point, 4 runs: from 21 s (5 atoms, 13×13×13 k-mesh) to 84 s (5 atoms, 2,275 k-points) on 4 vCPUs (AMD EPYC), summing to 3.6 min.", "Together these used 4.2 vCPU-hours.", "These runs were for 5 cuts of its faces together."]}}